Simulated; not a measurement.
{"formula": "Sc2AuZn3", "space_group": "Pmm2", "property": "relaxed structure and formation energy", "method": {"name": "r²SCAN", "program": "our DFT code", "known_error": "On alloys and other crystals with few anions or none in our tests, it missed measured formation enthalpies by 0.05 eV per atom and volumes by 1.5% on average. Its competing phases and elements may have used any of our builds. Put on one zero, their energies agreed within 0.13 meV per atom in nine of ten, but about one magnetic run in fifty ended in another state."}, "notes": ["A learned potential took the relaxation's first steps, and DFT finished it. No distortion of lower symmetry was looked for, except any that an order of spins or orbitals brings, so the crystal may be unstable against one.", "The values with spin–orbit coupling rest on a further run, with no atom moved. All the others leave it out. In our tests on six compounds, our DFT code and VASP differed by 0.01 eV per atom on average in the coupling's effect on the formation energy.", "The hull is built from a list of measured and predicted phases of these elements, in the same method. Most of those were relaxed by a learned potential and then loosely by DFT, which in a few left the potential's cell as it was.", "In our tests the cohesive energies of 22 transition metals missed by 0.4 eV per atom on average, and a compound carries its elements' errors in proportion.", "The states at the Fermi level are averaged over about 0.1 eV.", "A label such as Sc1 counts that element's sites, in the structure's order.", "The formation energy is relative to hcp Sc (ferromagnetic in r²SCAN, unlike the real metal; the moments lower that metal by about 40 meV per Sc atom), fcc Au and hcp Zn.", "Our list of phases has no other structure of this formula, so none was compared."], "values": {"formation_energy_eV_per_atom": -0.526, "energy_above_hull_meV_per_atom": 13, "cohesive_energy_eV_per_atom": 3.17, "band_gap_eV": 0.0, "states_at_fermi_level_per_eV_per_atom": 0.5, "unenhanced_sommerfeld_coefficient_mJ_per_K2_per_mol_of_atoms": 1.19, "density_g_per_cm3": 7.61, "volume_Å3_per_atom": 17.57, "magnetic_order": "none", "formation_energy_with_spin_orbit_eV_per_atom": -0.541, "band_gap_with_spin_orbit_eV": 0.0, "states_at_fermi_level_with_spin_orbit_per_eV_per_atom": 0.49, "dimensions_of_bonding": 3, "is_polar": true, "nearest_neighbours_Å": {"Zn–Zn": 2.46, "Au–Zn": 2.57, "Sc–Zn": 2.93, "Sc–Au": 2.95}, "neighbours": {"Sc1": "10 Zn (4 at 2.93, 2 at 2.97 and 4 at 3.01 Å), 2 Au at 2.96 Å and 2 Sc at 3.19 Å", "Sc2": "4 Au at 2.95 Å, 8 Zn (4 at 3.02 and 4 at 3.04 Å) and 2 Sc at 3.19 Å", "Au": "3 Zn (2 at 2.57 and 1 at 2.58 Å), 6 Sc (4 at 2.95 and 2 at 2.96 Å) and 2 Au at 3.19 Å", "Zn1": "4 Zn (2 at 2.48 and 2 at 3.19 Å), 1 Au at 2.58 Å and 6 Sc (2 at 2.97 and 4 at 3.04 Å)", "Zn2": "3 Zn (1 at 2.46 and 2 at 3.19 Å), 2 Au at 2.57 Å and 6 Sc (4 at 2.93 and 2 at 3.02 Å)", "Zn3": "5 Zn (1 at 2.46, 2 at 2.48 and 2 at 3.19 Å) and 6 Sc (4 at 3.01 and 2 at 3.02 Å)"}, "lowest_mixture_of_other_formulas": [{"formula": "ScZn2", "space_group": "P6/mmm", "share_of_atoms": 0.5, "formation_energy_eV_per_atom": -0.407, "structure_is_by_analogy": true}, {"formula": "ScAuZn", "space_group": "P-62m", "share_of_atoms": 0.5, "formation_energy_eV_per_atom": -0.669, "structure_is_from": "OQMD"}], "energy_above_that_mixture_meV_per_atom": 13}, "structure": {"cell": {"a": 3.187, "b": 4.36, "c": 7.587}, "sites": [["Sc", "1a", 0, 0, 0], ["Sc", "1b", 0, 0.5, 0.4867], ["Au", "1c", 0.5, 0, 0.3293], ["Zn", "1c", 0.5, 0, 0.6694], ["Zn", "1d", 0.5, 0.5, 0.1492], ["Zn", "1d", 0.5, 0.5, 0.8244]], "relaxed_in": "r²SCAN", "before_relaxation": {"source": "a guess, made by putting other elements into a known structure and scaling its cell", "space_group": "Pmm2", "cell": {"a": 3.126, "b": 4.507, "c": 7.803}, "sites": [["Sc", "1a", 0, 0, 0], ["Sc", "1b", 0, 0.5, 0.4851], ["Au", "1c", 0.5, 0, 0.3264], ["Zn", "1c", 0.5, 0, 0.6574], ["Zn", "1d", 0.5, 0.5, 0.1601], ["Zn", "1d", 0.5, 0.5, 0.8247]]}}, "notes_on_the_results": {"notes": ["No lower state came from starting with parallel or opposed spins."]}, "run_times": {"relaxation_and_ground_state": ["The learned potential PET-MAD, first guess at the structure, which DFT may not use (6 atoms): 15 s on 4 vCPUs (AMD EPYC).", "Our DFT code, r²SCAN single point, 10 runs: from 13 s (6 atoms, 288 k-points, spin-polarised, light settings) to 68 s (12 atoms, 168 k-points, spin-polarised, light settings) on 4 vCPUs, summing to 4.4 min.", "Our DFT code, r²SCAN single point, 2 runs (12 atoms, 144 k-points, spin-polarised, light settings): 8 to 19 s each on 16 vCPUs (AMD EPYC).", "Our DFT code, r²SCAN relaxation (6 atoms, 360 k-points, 5 steps): 32 s on 4 vCPUs (Intel Xeon).", "Our DFT code, r²SCAN single point with band energies (6 atoms, 420 k-points, bands at 366 k-points): 13 s on 16 vCPUs (AMD EPYC).", "Our DFT code, r²SCAN single point with density of states (6 atoms, 216 k-points, 1,728-point k-mesh for the density of states): 19 s on 4 vCPUs (Intel Xeon).", "Our DFT code, r²SCAN+SOC single point with density of states (6 atoms, 216 k-points, 1,728-point k-mesh for the density of states): 17 s on 16 vCPUs (AMD EPYC).", "Together these used 37 vCPU-minutes."]}}